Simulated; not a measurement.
{"material": "amorphous In₆₉Zn₃₁ oxide", "nominal_atomic_percent": {"In": 29.42, "O": 57.36, "Zn": 13.22}, "how_its_cells_were_made": "The learned potential PET-MAD-S 1.6 cooled 6 melts of about 102 atoms (starting temperature 2900 to 3300 K) at 68 to 210 K/ps, with its pressure corrected to DFT's, to 45% of their starting temperature, and then to 300 K in a few ps. VASP, in r²SCAN+rVV10 without spin, then relaxed each glass's atoms and volume at 0 K. Springs kept the hot anions from pairing. So fast a quench leaves more disorder than a real glass has, and the composition may really crystallise or unmix.", "cell": "Number 1 of 6. One cell's values scatter about the glass's.", "atoms_in_the_cell": {"In": 30, "O": 58, "Zn": 13}, "structure": {"method": "A learned potential's quench, last relaxed in r²SCAN+rVV10 by our DFT code.", "cubic_cell_side_angstrom": 10.91, "positions_angstrom": {"In": [[2.07, 2.65, 8.74], [5.42, 9.46, 0.71], [7.02, 6.03, 2.52], [6.58, 6.77, 10.3], [6.17, 9.68, 7.96], [8.88, 10.8, 4.79], [3.21, 3.42, 3.06], [0.14, 2.24, 6.0], [8.93, 2.7, 2.85], [8.81, 7.87, 6.97], [9.54, 5.72, 0.57], [3.84, 5.56, 8.58], [0.67, 0.55, 3.1], [3.84, 6.5, 3.74], [3.58, 3.68, 6.07], [5.54, 9.66, 4.14], [10.28, 10.61, 7.87], [8.52, 8.92, 2.12], [6.17, 6.34, 6.43], [4.77, 4.05, 0.45], [6.09, 1.68, 5.81], [3.19, 0.85, 1.01], [1.04, 5.7, 6.22], [0.64, 8.62, 4.72], [2.87, 0.43, 6.28], [0.68, 5.75, 2.89], [0.64, 3.14, 0.81], [2.56, 6.26, 0.19], [1.11, 8.62, 1.34], [9.58, 5.0, 8.38]], "O": [[4.7, 2.87, 4.44], [3.85, 9.58, 7.69], [9.53, 0.82, 9.63], [10.26, 4.27, 2.14], [2.1, 4.69, 1.62], [6.51, 7.77, 1.4], [7.32, 5.07, 0.62], [1.75, 7.59, 3.13], [2.57, 7.1, 9.11], [9.19, 1.08, 6.63], [3.06, 4.11, 9.96], [7.29, 1.32, 4.09], [1.04, 1.09, 7.55], [5.99, 5.79, 8.48], [8.7, 6.75, 9.79], [5.99, 6.16, 4.36], [10.25, 9.74, 3.36], [8.97, 6.86, 2.28], [1.52, 10.58, 1.36], [5.78, 2.96, 9.86], [8.21, 5.89, 6.66], [1.59, 10.5, 4.83], [4.31, 0.01, 10.35], [8.45, 9.35, 8.43], [7.57, 2.26, 1.33], [6.7, 8.36, 6.49], [2.44, 5.04, 4.45], [10.53, 4.32, 10.19], [7.56, 9.35, 3.98], [5.67, 8.6, 9.68], [8.22, 3.47, 8.81], [4.8, 10.61, 2.37], [10.37, 4.14, 6.45], [4.55, 2.35, 1.6], [10.63, 6.35, 4.67], [1.6, 1.67, 10.48], [5.92, 3.71, 6.44], [3.12, 8.38, 0.52], [9.99, 9.34, 6.08], [2.16, 4.4, 7.46], [4.86, 0.07, 5.58], [6.51, 0.85, 7.85], [4.76, 5.03, 2.46], [4.62, 6.01, 10.7], [7.31, 10.44, 1.14], [10.58, 6.69, 7.7], [3.77, 1.98, 7.63], [1.88, 2.07, 2.33], [7.95, 4.33, 3.8], [0.55, 6.7, 0.76], [10.01, 9.33, 0.65], [10.22, 1.47, 1.45], [1.69, 7.73, 6.32], [2.14, 2.32, 5.3], [4.08, 6.08, 6.51], [4.11, 8.31, 4.58], [10.15, 1.65, 4.21], [0.42, 9.42, 9.22]], "Zn": [[3.51, 8.93, 9.54], [8.28, 1.59, 8.32], [0.25, 0.16, 10.72], [3.58, 8.13, 6.44], [8.65, 0.69, 0.45], [4.96, 1.35, 9.11], [6.19, 1.17, 2.23], [6.1, 4.14, 4.32], [9.13, 5.14, 5.11], [7.61, 3.31, 10.67], [6.41, 3.9, 8.27], [9.48, 8.58, 9.9], [1.08, 7.93, 8.23]]}}, "density": {"method": "The volume that VASP's r²SCAN+rVV10 gave after the learned potential's quench.", "known_error": "It was 4% from the measured density (root mean square) in 45 oxide glasses and dense films.", "g_per_cm3": 6.68}, "thermal_conductivity": {"method": "Calculated by the harmonic theory of Allen and Feldman, in r²SCAN+rVV10 without spin, by our plane-wave PAW DFT code. That relaxed the cell's atoms again at its volume, to 0.003 eV/Å, and found its force constants by perturbation theory, at 500 eV and Γ. They were interpolated to 4×4×4 wavevectors, with the long-ranged forces of the Born charges. A mode's diffusivity sums its couplings to the others by the heat flux, and we gave that sum's delta function a Gaussian's standard deviation of 0.94 meV, which is four spacings of the lower half of the modes. The modes have Bose–Einstein statistics, and the structure is frozen at every temperature. Anharmonicity, the long free paths of sound waves, any electrons' heat and a film's interfaces are left out.", "known_error": "It usually reads low, and it failed its check on films. For about 55 bulk oxide glasses at room temperature, it gave a median 0.8 of the measured value, and 0.65 to 1.1 for eight in ten. About a quarter of those were measured as diffusivities, which we multiplied by our own heat capacities. For 19 oxide and nitride films the median was 0.8 too, but that range was 0.5 to 1.6, and it predicted the changes between one laboratory's films no better than assuming none. In–Zn and In–Ga–Zn oxides read 0.45 to 0.75, and no oxide of Hf or Zr could be checked. Other temperatures are nearly unchecked, and the cold values can be much lower still, as Si₃N₄'s was at 100 K.", "cautions": ["Some of these results are doubtful; see the notes after them."], "at_300_k_w_per_m_k": 0.796, "along_x_y_and_z_at_300_k_w_per_m_k": [0.778, 0.803, 0.808], "by_temperature_w_per_m_k": {"100 K": 0.451, "150 K": 0.593, "200 K": 0.689, "250 K": 0.753, "300 K": 0.796, "400 K": 0.847, "500 K": 0.874, "600 K": 0.89}, "notes_on_the_results": {"cautions": ["In this cell, the Bragg reflections are near or over our limit for a glass, so there may be some crystalline order.", "In this cell, some interpolated modes away from Γ are imaginary, and are left out."]}}, "dielectric_response": {"method": "Perturbation theory in r²SCAN+rVV10 by our DFT code, on a shifted 2×2×2 mesh, with the ions' part from the harmonic modes at Γ. One soft mode can dominate that part in a cell.", "known_error": "These weren't themselves checked against measurements. In 356 oxide cells both constants were a median 2% above those of a method in VASP, whose static constant erred by about 25% against measured oxides. That one was 1.6 to 1.8 times too high for five of nine films with much La or Zr, and only 0.4 to 0.6 of the four highest measured constants, those of Nb₂O₅, SrTa₂O₆, LaLuO₃ and a bismuth borate.", "electronic_dielectric_constant": 4.61, "static_dielectric_constant": 17.0, "mean_born_charges_e": {"In": 3.25, "O": -2.16, "Zn": 2.14}}, "notes_on_the_results": {"remarks": ["3 of the 6 melts showed Bragg peaks at first, and ended amorphous only when cooled again, faster."]}, "run_times": ["r²SCAN+rVV10 relaxation, perturbation theory with a field and Allen–Feldman sums in our DFT code (101 atoms): 686 s on 16 vCPUs (AMD EPYC)."]}